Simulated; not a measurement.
{"title": "Diffusion of Ir through NbSi₂, by Si vacancies", "series": ["Guests in NbSi₂, on the Si site", "Ir in silicides, on a non-metal's site"], "method": "Plane-wave PAW DFT in our DFT code, in a neutral periodic cell of the ideal crystal, of fixed size, at 0 K, with no zero-point energy or spin–orbit coupling. The learned potential PET-OMat-S 1.0 proposed starting structures, and gives none of the values. r²SCAN relaxed them with quicker settings: a 2×2×2 k-mesh, a smearing of 0.2 eV, coarser grids, larger cores for a host's late metals, and plane waves that fade out around 390 eV. r²SCAN's energies are single points at those structures, on a 5×5×5 mesh (interpolated from a coarser one) with that cutoff at 570 eV and a search for lower electronic and magnetic states, and are extrapolated from a smearing of 0.1 eV to none. PBEsol, RPBE and optB86b-vdW gave single points on the coarse mesh, with spin only where r²SCAN has moments and with those structures stretched to each one's own lattice, and take r²SCAN's correction for the mesh.", "search": "The potential found 31 forms and tried 84 paths between them. r²SCAN then made 20 relaxations, screened the saddles that could matter by single points, and made 8 climbing-image elastic bands, from bent starts. No saddle's vibrations were calculated. The search allows one vacancy, within 5.5 Å of the guest, and at most one host atom on a wrong site, so it leaves out clusters of vacancies. This is diffusion through the perfect lattice, while in a real film grain boundaries are often much faster.", "definitions": "The migration barrier is the highest saddle of the lowest path found on which the guest can travel without end, over the defect's lowest form. The pair has to travel as a whole, so the vacancy must also get round the guest, or leave it and come back. A binding energy is positive where the two attract. The activation energies are the highest saddle over the lone guest on its site, with and without the cost of making the vacancy, and hold at low temperature while few guests are paired. But where a vacancy costs less than the binding energy, most guests on these sites are paired in equilibrium, so the one with equilibrium vacancies counts from the pair, and equals the migration barrier. Clusters aren't allowed for. A guest that prefers another sort of site has to pay that difference too. A removed host atom goes to a reservoir at either of two limits. Each is where the host meets that pure element (body-centred cubic Nb; diamond-cubic Si) or, if that comes first, where the other element's vacancies cost nothing. Each method has its own limits, which are named as in r²SCAN. These are outer bounds, which ignore antisites, the host's other compounds and any that the guest would form. A relaxation volume is by how much the defect would swell the crystal at a fixed shape (which the bulk modulus also assumes), and directions are on the conventional cell's three axes.", "known_errors": "Against measurements, the main method's activation energies with equilibrium vacancies, taken at a pure element's chemical potential or midway between the two and not at these records' narrower limits, were 51% off on average (2.25 eV, and at worst 101% too high, for Mo in MoSi₂) for 10 cases in TiC, ZrC, NbC, NiAl, MoSi₂, TiSi₂, CoSi₂ and TiN, and 9 were too high. That misses our mark for the values. The other functionals erred alike. The cell's size and the search's limits explain a part. The rest, which wasn't tested, is probably that real samples are off stoichiometry, and diffuse by clusters of defects or along boundaries. So diffusion in a real film may be many decades faster. The barrier wasn't checked apart from the other terms. In tests, a final mesh 1.6 times as dense moved 9 barriers by 0.01 eV on average (0.4% of their size, and 0.03 eV at most), and 21 vacancies' formation energies by 0.03 eV on average (1.4% of their size, and 0.13 eV at most). Cells of twice the size moved 14 barriers by 0.09 eV on average (3.0% of their size, and 0.39 eV at most), and 12 vacancies' formation energies by 0.07 eV on average (2.3% of their size, and 0.29 eV at most). VASP in our DFT code's place moved 7 barriers by 0.01 eV on average (0.3% of their size, and 0.02 eV at most), and 4 vacancies' formation energies by 0.01 eV on average (0.3% of their size, and 0.02 eV at most). The search can miss a lower path or form. Of 53 routes that a test searched again, twice as hard and with other potentials, 4 ended with a saddle or a resting form over 0.1 eV lower, and 2 with one that much higher, by up to 23% of the barrier. Binding energies are less sure in proportion. The denser mesh moved 7 of them by 0.03 eV on average (9% of their size, and 0.06 eV at most), and the larger cells moved 10 by 0.04 eV (10%, and 0.14 eV at most).", "host": {"name": "NbSi₂", "structure": "CrSi₂ type", "space_group": "P6_222 (180)", "r²SCAN lattice constants, Å": [4.795, 4.795, 6.582], "r²SCAN bulk modulus, GPa": 185, "supercell": "162 sites, at least 13.16 Å from their images", "formation energy, eV per atom": {"r²SCAN": -0.53, "PBEsol": -0.66, "RPBE": -0.53, "optB86b-vdW": -0.53}, "r²SCAN mean Bader charges, e": {"Nb": 0.9, "Si": -0.45}, "r²SCAN chemical potentials, in eV from the pure elements'": {"Nb-rich": {"Nb": 0.0, "Si": -0.8}, "Si-rich": {"Nb": -1.6, "Si": 0.0}}}, "values": {"migration barrier, eV": {"r²SCAN": 1.25, "PBEsol": 1.07, "RPBE": 1.03, "optB86b-vdW": 1.0}, "vacancy's formation energy, eV": {"against pure Si": {"r²SCAN": 2.43, "PBEsol": 2.77, "RPBE": 2.29, "optB86b-vdW": 2.43}, "Nb-rich": {"r²SCAN": 1.63, "PBEsol": 1.78, "RPBE": 1.5, "optB86b-vdW": 1.63}, "Si-rich": {"r²SCAN": 2.43, "PBEsol": 2.77, "RPBE": 2.29, "optB86b-vdW": 2.43}}, "activation energy with equilibrium vacancies, eV": {"Nb-rich": {"r²SCAN": 2.02, "PBEsol": 2.22, "RPBE": 1.88, "optB86b-vdW": 2.01}, "Si-rich": {"r²SCAN": 2.82, "PBEsol": 3.21, "RPBE": 2.67, "optB86b-vdW": 2.81}}, "binding energy of the lowest pair, eV": {"r²SCAN": 0.86, "PBEsol": 0.63, "RPBE": 0.65, "optB86b-vdW": 0.62}, "activation energy at a fixed concentration of vacancies, eV": {"r²SCAN": 0.39, "PBEsol": 0.44, "RPBE": 0.38, "optB86b-vdW": 0.38}, "r²SCAN binding energy of a pair 5.47 Å apart, partly with the quicker settings, eV": 0.02, "the path's highest hop that moves the guest": {"in which": "an atom of Si moves 2.6 Å and the guest moves 1.19 Å", "its top over the lowest pair, eV": {"r²SCAN": 1.25, "PBEsol": 1.07, "RPBE": 1.03, "optB86b-vdW": 1.0}}, "directions": "That barrier is for travel along [0 0 1] or any equivalent. A vacancy that goes further than 5.5 Å from the guest wasn't tried, and might open more directions at that barrier.", "migration barrier in all three dimensions (an upper bound), eV": {"r²SCAN": 1.41, "PBEsol": 1.28, "RPBE": 1.25, "optB86b-vdW": 1.21}, "agreement": "r²SCAN, PBEsol, RPBE and optB86b-vdW put the migration barrier from 1.00 to 1.25 eV, a spread of 20% of r²SCAN's value."}, "rates": {"about": "Each is log₁₀ of a rate in s⁻¹, as ν exp(−E/kT) with that functional's energy. ν is 3.6 THz, the frequency in a sine-shaped well of the limiting hop's r²SCAN height, length and mass. That leaves out the entropy and the number of equivalent hops, which can add two or more decades, and an error of 0.1 eV is 0.75 decades at 400 °C.", "one pair's passages over the highest saddle": {"100 °C": {"r²SCAN": -4.3, "PBEsol": -1.9, "RPBE": -1.4, "optB86b-vdW": -0.9}, "400 °C": {"r²SCAN": 3.2, "PBEsol": 4.6, "RPBE": 4.8, "optB86b-vdW": 5.1}, "800 °C": {"r²SCAN": 6.7, "PBEsol": 7.5, "RPBE": 7.7, "optB86b-vdW": 7.9}}}, "the lowest form, in r²SCAN": {"form": "The guest lies off the sites, 1.32 Å from the nearest. Empty sites: Si (1.3 Å from the guest), Si (1.3 Å from the guest).", "guest's nearest atoms' distances, Å": {"Si": [2.51, 2.51, 2.51, 2.51], "Nb": [2.59, 2.59, 3.21, 3.21, 3.21, 3.21]}, "guest's Bader charge, e": -1.25, "guest's Bader volume, Å³": 22.0, "guest's moment, μB": 0.0, "relaxation volume, Å³": 0.0, "atoms around the guest (x y z from it, Å)": "Si -1.16 0.69 -2.11; Si 1.16 -0.69 -2.12; Si -0.02 1.35 2.12; Si 0.02 -1.35 2.12; Nb -1.29 2.24 0.00; Nb 1.29 -2.24 0.00; Nb 1.16 2.07 -2.16; Nb -1.16 -2.07 -2.16; Nb 2.38 -0.03 2.16; Nb -2.38 0.03 2.16"}, "the highest saddle, in r²SCAN": {"on a hop in which": "an atom of Si moves 2.6 Å and the guest moves 1.19 Å", "guest's nearest atoms' distances, Å": {"Si": [2.45, 2.52, 2.53, 2.81, 2.82, 3.1], "Nb": [2.66, 2.72, 2.75, 2.76, 2.97]}, "guest's Bader charge, e": -1.39, "guest's Bader volume, Å³": 19.7, "guest's moment, μB": 0.0, "relaxation volume, Å³": 4.2, "atoms around the guest (x y z from it, Å)": "Si -1.64 -1.53 0.99; Si 0.11 -1.23 -2.20; Si -1.07 0.76 2.17; Nb 1.38 -0.59 2.20; Nb -2.27 1.51 -0.03; Nb 0.23 -2.74 -0.11; Nb 0.17 1.52 -2.29; Si 0.22 2.80 -0.01; Si 2.55 -1.22 -0.07; Nb 2.56 1.50 -0.04; Si -2.15 0.09 -2.23; Si 1.37 2.26 2.17; Si 2.61 0.09 -2.24"}, "path": {"about": "Energies here are r²SCAN's with the quicker settings, over form A, which is the lowest with the final ones. These hops can be repeated without end, and each round advances the guest by 2.19 Å along [0 0 1] on average.", "forms": {"A": {"energy, eV": 0.0, "form": "The guest lies off the sites, 1.32 Å from the nearest. Empty sites: Si (1.3 Å from the guest), Si (1.3 Å from the guest)."}, "B": {"energy, eV": 0.41, "form": "The guest is on a site of Si, 0.23 Å from its centre. Empty site: Si (2.9 Å from the guest)."}, "C": {"energy, eV": 0.63, "form": "The guest is on a site of Si, 0.15 Å from its centre. Empty site: Si (2.4 Å from the guest)."}}, "hops": [{"from": "A", "to": "B", "in which": "an atom of Si moves 2.6 Å and the guest moves 1.19 Å", "top, eV": 1.23}, {"from": "B", "to": "C", "in which": "an atom of Si moves 2.63 Å", "top, eV": 0.91}, {"from": "C", "to": "C", "in which": "the guest moves 2.29 Å", "top, eV": 0.93}, {"from": "C", "to": "B", "in which": "an atom of Si moves 2.63 Å", "top, eV": 0.91}, {"from": "B", "to": "A", "in which": "an atom of Si moves 2.6 Å and the guest moves 1.19 Å", "top, eV": 1.23}]}, "run_times": ["r²SCAN relaxation of the perfect supercell, in our DFT code (162 atoms): 75 s on 16 vCPUs (AMD EPYC).", "r²SCAN single points at the full cutoff, on the fine mesh with a search for lower electronic states, and on the coarse mesh, in our DFT code, 7 runs (161 to 162 atoms): 42 to 49 s each on one H100.", "single points in PBEsol, RPBE, optB86b-vdW, in our DFT code, 4 runs (161 to 162 atoms): 12 to 32 s each on one H100.", "relaxations of a reference crystal or molecule in each functional, in our DFT code, 8 runs (1 to 9 atoms): 7 to 84 s each on 8 vCPUs (AMD EPYC, AMD EPYC 9755, Intel Xeon Platinum 8375C).", "a search for forms and paths with the learned potential PET-OMat-S 1.0, which only proposes structures (161 atoms): 648 s on 8 vCPUs (AMD EPYC).", "a stretch of the search for the lowest path, which is many r²SCAN relaxations and elastic bands, in our DFT code (161 atoms): 267 s on one H100.", "a search for single sites' forms with the learned potential PET-OMat-S 1.0, which only proposes structures, 2 runs (161 to 162 atoms): 62 to 357 s each on 4 vCPUs (AMD EPYC).", "r²SCAN relaxations of one site, in our DFT code, 2 runs (161 to 162 atoms): 495 to 742 s each on 8 vCPUs (AMD EPYC, AMD EPYC 9755)."]}